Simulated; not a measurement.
{"formula": "Nd2CuO4", "space_group": "I4/mmm", "property": "the electronic and static permittivities, Born charges and optical vibrations at Γ", "method": {"name": "the dielectric response, starting from the crystal as relaxed in PBE0", "program": "our DFT code", "run_in": "PBE0", "as_run": ["Our DFT code calculated the response to a field and the vibrations at Γ by perturbation theory in PBE0, for the relaxed crystal, in its magnetic order and averaged over that order's domains. The force constants come from a coarser k-mesh than usual, on which soft polar vibrations come out too soft."], "by_quantity": ["birefringence: PBE0, of the electrons alone, at long wavelengths; in size", "refractive index: PBE0, of the electrons alone, at long wavelengths"], "in_general": "Perturbation theory gives the electronic permittivity and, except in most magnets, the Born charges. Where it can't take the ground state's functional, another stands in. Harmonic vibrations give the ions' part. Against measurements, r²SCAN's electronic permittivity was typically 5% off (HSE06's 2%), at worst 31% high or 66% low, and the top frequency 3%. Across 120 crystals, r²SCAN's static permittivity was typically 4% off below 20, and 21% above. Our DFT code gives the electrons' response and force constants. A repeat uses VASP. Our own scripts take slopes where runs give only forces or Berry phases, impose symmetry and sum rules, find the modes, and apply Gonze and Lee's formulas.", "caveats": ["Our PAW files hold the 4f electrons of Nd in the core, as those of a trivalent ion, so its 4f moments and levels are left out unless a method treats that shell by name."]}, "caution": "Some of these results are doubtful; see the notes after them.", "values": {"electronic_permittivity": 4.67, "static_permittivity": 16.5, "refractive_index": 2.161, "birefringence": 0.262, "lowest_optical_vibration_at_Γ_in_cm⁻¹": 122, "highest_vibration_at_Γ_without_the_longitudinal_shift_in_cm⁻¹": 521, "highest_vibration_at_Γ_with_the_longitudinal_shift_in_cm⁻¹": 616}, "structure": {"cell": {"a": 3.95, "c": 12.23}, "sites": [["Nd", "4e", 0, 0, 0.3508], ["Cu", "2a", 0, 0, 0], ["O", "4c", 0, 0.5, 0], ["O", "4d", 0, 0.5, 0.25]], "relaxed_in": "PBE0", "starting_structure": "a measured one from the Crystallography Open Database"}, "notes_on_the_results": {"notes": ["Our DFT code calculated the response to a field and the vibrations at Γ by perturbation theory in PBE0, for the relaxed crystal, in its magnetic order and averaged over that order's domains. The force constants come from a coarser k-mesh than usual, on which soft polar vibrations come out too soft.", "Electronic permittivity ε∞, with the ions held: 5.04 in the plane of a and b and 3.93 along c, with a mean of 4.67. Well below the gap and above the vibrations, the mean gives a refractive index of 2.161, and the birefringence is 0.262, with the lower index for a field along c.", "Born charges in e, as means over directions: Nd +3.95, Cu +2.04 (principal values +0.68, +2.71 and +2.71), O1 −2.37 (principal values −3.02, −2.17 and −1.93), O2 −2.59 (principal values −2.76, −2.76 and −2.26).", "Static permittivity, with the ions free and the cell held: 17.9 in the plane of a and b and 13.6 along c, with a mean of 16.5. Of the 11.8 that the ions add to the mean, 4.44 comes from the vibration at 295 cm⁻¹ (kinetic energy 78% O and 20% Cu), 2.42 from that at 122 cm⁻¹ (51% Cu, 27% O and 22% Nd) and 2.42 from that at 273 cm⁻¹ (82% O and 12% Cu). The polar vibrations' mean frequency, weighted by what each adds and taken over inverse squares, is 200 cm⁻¹.", "Optical vibrations at Γ, without the longitudinal shift, in cm⁻¹: 122* (×2), 126 (×2), 137*, 232, 270, 273*, 295* (×2), 349, 363* (×2), 498* (×2), 513 (×2), 521*. Those marked * are infrared-active. The lowest one's kinetic energy is 51% Cu, 27% O and 22% Nd, and the highest one's 97% O. With the field that a long polar wave brings, the highest frequency in any direction is 616 cm⁻¹, and that vibration's kinetic energy is 85% O."]}, "run_times": {"this_calculation": ["Our DFT code, PBE0 DFPT Γ-point phonons with their ground state (14 atoms, 3×3×3 k-mesh, spin-polarised): 21 min on 16 vCPUs (AMD EPYC).", "Our DFT code, PBE0 single point (14 atoms, 48 k-points, spin-polarised): 2.6 min on 16 vCPUs (AMD EPYC).", "Our DFT code, PBE0 DFPT permittivity and Born charges with their ground state (14 atoms, 48 k-points, spin-polarised): 11 min on 32 vCPUs (Intel Xeon).", "Together these used 12 vCPU-hours."]}}